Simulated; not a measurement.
{"formula": "CsFePO4·6H2O", "space_group": "P1", "property": "effective masses", "method": {"name": "r²SCAN+U without spin–orbit coupling or phonons, as the bare bands' conductivity masses, averaged over each edge's carriers at 300 K", "program": "The DFT code and BoltzTraP2 26.3.1"}, "notes": ["A carrier's mass is the harmonic mean over directions.", "The distance to the next band is the least at one k-point, among the states within 0.1 eV of the edge.", "A density-of-states mass is that of one band with both spins which would hold as many carriers.", "The moments are held in their order, which a real crystal may have lost at 300 K. Another order, even of nearly the same energy, can halve or double a heavy mass.", "Values are capped at 50 mₑ. A heavier mass is only rough, and the interpolation's noise can make it far too light.", "These masses can depend strongly on the U, and with the same U two codes differed by a quarter in one of our tests. Real carriers in such a crystal may hop as small polarons, which are left out.", "Coordinates of k are in the reciprocal axes of the conventional cell.", "The remaining notes are on the crystal's structure and ground state.", "In our tests on oxides, the gap in r²SCAN with a U missed measured ones by 0.5 eV on average, and was about as often too wide as too narrow.", "r²SCAN+U can choose the wrong magnetic order, or give one to a crystal that really has none."], "caution": "Some of these results are doubtful; see the notes after them.", "structure": {"cell": {"a": 7.031, "b": 7.032, "c": 7.015, "alpha": 90.45, "beta": 61.25, "gamma": 61.09}, "sites": [["Cs", "1a", 0.0045, 0.0087, -0.0123], ["Fe", "1a", 0.5031, 0.7619, 0.2331], ["H", "1a", 0.0217, 0.5165, 0.874], ["H", "1a", 0.0185, 0.5146, 0.1093], ["H", "1a", 0.3767, 0.1271, 0.5284], ["H", "1a", 0.3734, 0.5143, 0.0864], ["H", "1a", 0.3923, 0.1545, 0.0999], ["H", "1a", 0.4116, 0.4675, 0.4787], ["H", "1a", 0.6022, 0.898, 0.5313], ["H", "1a", 0.605, 0.508, 0.8518], ["H", "1a", 0.6228, 0.9228, 0.8719], ["H", "1a", 0.6428, 0.4681, 0.4743], ["H", "1a", 0.9823, 0.8964, 0.4921], ["H", "1a", 0.9851, 0.1284, 0.4911], ["P", "1a", 0.0027, 0.5051, 0.5008], ["O", "1a", 0.0893, 0.9602, 0.4198], ["O", "1a", 0.174, 0.4253, 0.236], ["O", "1a", 0.1795, 0.4169, 0.5935], ["O", "1a", 0.4623, 0.9604, 0.5015], ["O", "1a", 0.463, 0.592, 0.0169], ["O", "1a", 0.5291, 0.988, 0.039], ["O", "1a", 0.5565, 0.4891, 0.3919], ["O", "1a", 0.8267, 0.7696, 0.5908], ["O", "1a", 0.8302, 0.4086, 0.5814], ["O", "1a", 0.9142, 0.5884, 0.0428]], "relaxed_in": "r²SCAN+U (U = 2.5 eV on Fe)", "starting_structure": "a calculated one from the Alexandria database"}, "values": {"electron_mass_mₑ": 0.52, "electron_masses_by_direction_mₑ": {"at 25° from the normal to the ab plane": 0.52, "across that direction": 0.51}, "electron_density_of_states_mass_mₑ": 0.33, "effective_density_of_conduction_states_at_300_K_per_cm3": 4.7e+18, "conduction_bottom_at": "Γ", "distance_to_the_next_conduction_band_of_its_spin_eV": 0.22, "distance_to_the_conduction_bottom_of_the_other_spin_eV": 0.08, "hole_mass_mₑ": "over 50", "hole_masses_by_direction_mₑ": {"at 4° from a": "over 50", "at 4° from [1−1−1]": "over 50", "at 3° from [01−1]": "over 50"}, "hole_density_of_states_mass_mₑ": 23, "effective_density_of_valence_states_at_300_K_per_cm3": 2.8e+21, "valence_top_at": "zone-boundary point k = (0.5, 0, 0.5)", "distance_to_the_next_valence_band_of_its_spin_eV": 1.92, "distance_to_the_valence_top_of_the_other_spin_eV": 1.46}, "ground_state": {"method": "r²SCAN+U", "program": "dft", "energy_above_hull_meV_per_atom": 0, "magnetic_order": "ferromagnetic", "kind_of_order_is_decided_in_this_method": false}, "notes_on_the_results": {"notes": ["Holes, whose edge lies at the zone-boundary point k = (0.5, 0, 0.5): 430 mₑ at 4° from a, 740 at 4° from [1−1−1] and 3900 at 3° from [01−1], with a harmonic mean of 760. Their density-of-states mass, that of one band with both spins which would hold as many carriers as all their valleys do, is 23.1 mₑ. At the edge's own wavevector, the next band of its spin lies 1.94 eV lower. Among the states within 0.1 eV of the edge, that vertical distance falls to about 1.92 eV. The other spin's edge lies about 1.46 eV lower.", "The remaining notes are on the crystal's structure and ground state.", "The lowest calculated mixture of competing phases rests on the fitted energy of Fe, with which that metal's compounds are usually off by 0.1 eV for each of its atoms, and seldom by over 0.3. Alloys and other metal-rich compounds of Fe are left out in r²SCAN+U, and one of them might lower the mixture.", "The magnetic order is undecided, since the lowest states are too close to rank with confidence. The spins lie 7.0 Å or more apart and hardly couple, so they would be paramagnetic at all but the lowest temperatures."], "on_the_method": {"known_error": "We have no test on magnets or on bands as narrow as its holes', whose masses depend strongly on the functional and the U, and whose real carriers often hop as small polarons."}}, "run_times": {"this_property": ["r²SCAN+U single point with band energies, 5 runs (25 atoms, 180 k-points, spin-polarised): from 76 s (bands at 140 k-points) to 3.0 min (bands at 320 k-points) on 16 vCPUs (Intel Xeon), summing to 8.8 min.", "BoltzTraP2, band interpolation and Boltzmann transport (25 atoms, 5 bands, 474 irreducible k-points): 6 s on 4 vCPUs (AMD EPYC).", "Together these used 2.4 vCPU-hours."]}}